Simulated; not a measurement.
{"formula": "Mg2GeSe4", "space_group": "Pnma", "property": "lattice thermal conductivity", "of": {"temperature_K": 300}, "method": {"name": "the phonons' Boltzmann equation with three-phonon, four-phonon and isotope scattering, and wave-like tunnelling between branches, on forces from r²SCAN", "program": "The DFT code, phono3py 4.13 and FourPhonon 1.3, with our own scripts for the force constants", "known_error": "In our test of r²SCAN near 300 K on 44 crystals that are bonded in three dimensions, it lay typically 13% above single crystals' measured values and 50% above polycrystals', and one in ten was off by a factor of 2."}, "notes": ["The crystal is taken as perfectly ordered, and any mixing of its elements on one kind of site, as in a solid solution, would usually lower the conductivity, and greatly if their masses differ widely.", "The conductivity is a mean over directions, for the perfect lattice as it is at 0 K, whether or not that survives to this temperature.", "The force constants were fitted to the forces in 50 randomly displaced supercells, with Born charges found by perturbation theory with r²SCAN.", "The strongest bonds set the cubic forces' share, which says little of a loosely held atom.", "The carriers' medians are weighted by the heat that each mode carries, and that of the free path needn't be the product of the other two. These medians follow whichever modes still carry the heat, so more scattering can raise them.", "Branches are counted from the lowest at each wavevector.", "The phonons' mesh has 189 wavevectors, and a listed mode's share of the heat is that of all its equivalent wavevectors together. The modes nearest Γ also stand for the longer waves that the mesh misses, so their shares, and those of the lowest frequencies, depend on the mesh.", "Tunnelling between branches is in the conductivity, and is left out of the shares of the heat and of the medians.", "An element's sites are numbered in the order in which the structure lists them.", "Wavevectors q are in the reciprocal axes of the conventional cell.", "The remaining notes are on the crystal's structure and ground state.", "The gap in r²SCAN is typically 20 to 30% too narrow, by our tests."], "caution": "The crystal's structure or ground state is in some doubt; see the notes after the results.", "structure": {"cell": {"a": 13.503, "b": 7.856, "c": 6.341}, "sites": [["Mg", "4a", 0, 0, 0], ["Mg", "4c", 0.2312, 0.25, 0.4968], ["Ge", "4c", 0.4116, 0.25, 0.9108], ["Se", "4c", 0.0709, 0.25, 0.748], ["Se", "4c", 0.4073, 0.25, 0.2787], ["Se", "8d", 0.168, 0.5157, 0.2458]], "relaxed_in": "r²SCAN", "starting_structure": "a calculated one from the Materials Project"}, "values": {"conductivity_W_per_m_K": 2.7, "conductivity_by_axis_W_per_m_K": {"a": 1.9, "b": 2.6, "c": 3.7}, "isotopically_pure_conductivity_W_per_m_K": 2.8, "conductivity_in_100_nm_grains_W_per_m_K": 1.9, "conductivity_by_axis_within_one_100_nm_grain_W_per_m_K": {"a": 1.3, "b": 1.9, "c": 2.5}, "frequency_below_which_heat_is_carried_in_100_nm_grains_cm-1": {"50%": 48, "90%": 106}, "percent_of_heat_by_the_lowest_three_branches_in_100_nm_grains": 50, "lattice_thermal_diffusivity_mm2_per_s": 1.7, "isochoric_heat_capacity_MJ_per_m3_K": 1.62, "heat_carriers": {"median_free_path_nm": 38, "median_speed_km_per_s": 2.2, "median_lifetime_ps": 15, "percent_of_heat_capacity_that_carries_half_the_heat": 0.91}, "frequency_below_which_heat_is_carried_cm-1": {"50%": 42, "90%": 87}, "percent_of_heat_by_frequency_cm-1": {"0 to 40": 43, "40 to 60": 33, "60 to 80": 11, "80 to 100": 4, "100 to 120": 2, "120 to 140": 2, "over 140": 3}, "percent_of_heat_by_branch": {"1": 17, "2": 25, "3": 17, "4": 8, "5": 9, "6": 2, "7 to 84": 21}, "modes_that_carry_the_most_heat": [{"branch": 3, "at": "q = (0, 0, 1/9)", "equivalent_wavevectors": 2, "frequency_cm-1": 30, "speed_km_per_s": 5.1, "lifetime_ps": 64, "percent_of_heat": 6.5}, {"branch": 2, "at": "q = (1/3, 0, 1/9)", "equivalent_wavevectors": 4, "frequency_cm-1": 27, "speed_km_per_s": 2.6, "lifetime_ps": 60, "percent_of_heat": 3.8}, {"branch": 2, "at": "q = (0, 1/7, 1/9)", "equivalent_wavevectors": 4, "frequency_cm-1": 23, "speed_km_per_s": 2.7, "lifetime_ps": 66, "percent_of_heat": 3.5}, {"branch": 2, "at": "q = (1/3, 1/7, 1/9)", "equivalent_wavevectors": 8, "frequency_cm-1": 31, "speed_km_per_s": 2.5, "lifetime_ps": 28, "percent_of_heat": 2.8}, {"branch": 3, "at": "q = (0, 1/7, 0)", "equivalent_wavevectors": 2, "frequency_cm-1": 25, "speed_km_per_s": 4.0, "lifetime_ps": 41, "percent_of_heat": 2.7}, {"branch": 5, "at": "q = (1/3, 1/7, 1/9)", "equivalent_wavevectors": 8, "frequency_cm-1": 48, "speed_km_per_s": 3.7, "lifetime_ps": 12, "percent_of_heat": 2.6}, {"branch": 3, "at": "q = (0, 1/7, 1/9)", "equivalent_wavevectors": 4, "frequency_cm-1": 37, "speed_km_per_s": 4.4, "lifetime_ps": 18, "percent_of_heat": 2.5}, {"branch": 5, "at": "q = (1/3, 1/7, 0)", "equivalent_wavevectors": 4, "frequency_cm-1": 42, "speed_km_per_s": 3.5, "lifetime_ps": 18, "percent_of_heat": 2.0}], "heat_capacity_weighted_anharmonic_linewidth_percent_of_frequency": 2.4, "cubic_forces_at_classical_thermal_displacements_percent_of_harmonic": 18, "four_phonon_percent_of_heat_carrying_phonons_scattering": 6, "tunnelling_percent_of_conductivity": 9}, "ground_state": {"method": "r²SCAN", "program": "dft", "energy_above_hull_meV_per_atom": 0, "magnetic_order": "none"}, "notes_on_the_results": {"notes": ["The conductivity would be 6% higher without four-phonon scattering, and unchanged in the relaxation-time approximation.", "Our own correction for the longest sound waves, which phono3py's mesh samples poorly, gives 13% of the conductivity.", "The grains' walls are taken to scatter every phonon. The conductivity in grains includes 0.24 W/(m K) of tunnelling, which was calculated again with the walls' scattering added to the modes' widths. The values by axis within one grain include tunnelling.", "Tunnelling isn't calculated again for the mean values without four-phonon scattering and with one isotope of each element, but is held at 0.24 W/(m K).", "By the fitted force constants, the lowest optical mode at Γ is 42 cm⁻¹, moving the atoms mostly along b, with 75% of its kinetic energy on Se (31% on Se1 and 24% on Se2) and 15% on Ge; and the lowest mode of the waves that double the cell, at q = (1/2, 0, 0), is 26 cm⁻¹, moving the atoms mostly along b, with 73% of its kinetic energy on Se (33% on Se3 and 21% on Se1), 17% on Ge and 11% on Mg. Under 40 cm⁻¹ the fit can be off by tens of cm⁻¹, and can hide a weak instability. A mode can be low because its atoms are heavy, so these shares needn't show which atom is held most loosely.", "A separate calculation of its harmonic spectrum, by frozen waves, found no imaginary mode at its own wavevectors.", "The remaining notes are on the crystal's structure and ground state.", "Learned potentials relaxed some other structures of this formula and put them higher, and DFT didn't calculate them, so one may still be lower."]}, "run_times": {"this_property": ["Drawing of randomly displaced supercells: 2 s on 4 vCPUs (AMD EPYC).", "r²SCAN single point, 54 runs: from 16 s (84 atoms, 3 k-points) to 78 s (112 atoms, 6 k-points) on 16 vCPUs, summing to 32 min.", "r²SCAN DFPT permittivity and Born charges with their ground state (28 atoms, 24 k-points, further k-points of its own for the field's response): 1.8 min on 16 vCPUs (AMD EPYC).", "phono3py and FourPhonon, phonon Boltzmann transport with three-phonon scattering and randomly sampled four-phonon processes, after a fit of force constants to given forces (28 atoms, 189 three-phonon q-points): 5.5 min on 16 vCPUs (Intel Xeon).", "Together these used 11 vCPU-hours."]}}